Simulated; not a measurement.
{"formula": "Ni2GaSbO6", "space_group": "R3", "property": "band gap", "method": {"name": "HSE06, without phonons or spin–orbit coupling, but for the values that name the coupling", "program": "dft", "known_error": "In our tests on 44 magnetic insulators of 3d metals, HSE06 missed the measured gap, mostly an edge of absorption, by 0.7 eV on average, and was usually too wide."}, "notes": ["The least direct gap is taken within one spin.", "HSE06's band edges were sought on its k-mesh, at points where the ground state's bands lie at or near their edges, and where its own levels pointed to a narrower gap. So a place that symmetry doesn't fix is usually taken from those bands, and is only rough.", "Excitations within a partly filled d shell can absorb light far below this gap.", "That is with the moments along c, and is only an estimate, since a magnet's band edges may be other states in the two methods.", "Coordinates of k are in the reciprocal axes of the conventional cell.", "The remaining notes are on the crystal's structure and ground state.", "r²SCAN+U can choose the wrong magnetic order, or give one to a crystal that really has none."], "values": {"band_gap_eV": 3.14, "gap_type": "between opposite spins", "valence_top_at": "near k = (0.46, −0.13, 0.21)", "conduction_bottom_at": "Γ", "least_direct_gap_eV": 3.18, "least_direct_gap_at": "Γ", "band_gap_with_spin_orbit_eV": 3.14, "sizes_of_the_largest_moments_within_atomic_spheres_μB": {"Ni": 1.7}}, "structure": {"cell": {"a": 5.109, "c": 13.673}, "sites": [["Ni", "3a", 0, 0, 0], ["Ni", "3a", 0, 0, 0.4968], ["Ga", "3a", 0, 0, 0.2068], ["Sb", "3a", 0, 0, 0.7008], ["O", "9b", 0.0399, 0.6829, 0.2695], ["O", "9b", 0.0403, 0.3559, 0.7695]], "relaxed_in": "r²SCAN+U (U = 2.4 eV on Ni)", "starting_structure": "a calculated one from the Alexandria database"}, "ground_state": {"method": "r²SCAN+U", "program": "dft", "energy_above_hull_meV_per_atom": 34, "band_gap_eV": 2.21, "band_gap_with_spin_orbit_eV": 2.21, "magnetic_order": "ferrimagnetic"}, "notes_on_the_results": {"notes": ["The valence top is in the spin of the positive moments, and the conduction bottom in the other.", "Spin–orbit coupling doesn't change the gap in r²SCAN+U on this structure, and so is taken not to change HSE06's.", "The remaining notes are on the crystal's structure and ground state.", "Its opposed Ni moments are equal, as in an antiferromagnet, and it counts as ferrimagnetic only because no symmetry relates their sites."]}, "run_times": {"this_property": ["HSE06 single point with band energies (10 atoms, 4×4×4 k-mesh, bands at 1 k-point, spin-polarised): 34 s on 16 vCPUs (AMD EPYC)."]}}